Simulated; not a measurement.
{"formula": "NiNTe", "space_group": "P2_1/c", "property": "band gap", "method": {"name": "HSE06, without phonons or spin–orbit coupling, but for the values that name the coupling", "program": "dft", "known_error": "In our tests HSE06 closed several narrow gaps, of up to 0.3 eV, and an optical one of 0.75 eV. A zero can also be false where the real crystal has a lower symmetry."}, "notes": ["The calculation keeps the crystal's symmetry, so it could miss a gap that needs orbitals or charges to order, or atoms to pair."], "caution": "The crystal's structure or ground state is in some doubt; see the notes after the results.", "values": {"band_gap_eV": 0.0, "band_gap_with_spin_orbit_eV": 0.0}, "structure": {"cell": {"a": 8.329, "b": 6.236, "c": 5.189, "beta": 103.16}, "sites": [["Ni", "4e", 0.0025, 0.2059, 0.0001], ["N", "4e", 0.4977, 0.0723, 0.0591], ["Te", "4e", 0.168, 0.5022, 0.8724]], "relaxed_in": "r²SCAN+rVV10", "starting_structure": "a calculated one from the Alexandria database"}, "ground_state": {"method": "r²SCAN+rVV10", "program": "dft", "energy_above_hull_meV_per_atom": 102, "band_gap_eV": 0.0, "band_gap_with_spin_orbit_eV": 0.0, "magnetic_order": "none"}, "notes_on_the_results": {"notes": ["When HSE06 is made self-consistent with spin–orbit coupling, there is still no gap.", "The remaining notes are on the crystal's structure and ground state.", "Started from a learned potential's guess instead, DFT relaxes the crystal into another form, with space group C2/m and 22.02 Å³ per atom, which is 24 meV per atom lower, and which the energy above the hull doesn't count."]}, "run_times": {"this_property": ["HSE06 single point with band energies (12 atoms, 72 k-points, bands at 16 k-points): 54 s on 16 vCPUs (Intel Xeon).", "HSE06 single point (12 atoms, 72 k-points): 35 s on 16 vCPUs (AMD EPYC).", "r²SCAN+SOC single point with band energies (12 atoms, 112 k-points, with a search for the band edges over many further k-points): 59 s on 16 vCPUs (AMD EPYC).", "HSE06+SOC single point with band energies (12 atoms, 72 k-points, bands at 4 k-points): 10 min on 32 vCPUs (Intel Xeon).", "r²SCAN single point (12 atoms, 36 k-points): 10 s on 4 vCPUs (AMD EPYC).", "r²SCAN single point (12 atoms, 320 k-points): 16 s on 16 vCPUs (AMD EPYC).", "r²SCAN single point with band energies (12 atoms, 200 k-points, bands at 263 k-points): 26 s on 16 vCPUs (AMD EPYC).", "Together these used 6.2 vCPU-hours."]}}